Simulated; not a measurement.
{"material": "amorphous Pr₀.₆Zr₀.₄O₁.₀₃N₀.₄₄ on 4H-SiC", "family": "amorphous insulators on GaN and silicon carbide", "design": {"channel": "4H-SiC", "host": "Pr", "guest": "Zr", "share": 0.4, "nitrogen": 0.3}, "what": "one cell of amorphous Pr₀.₆Zr₀.₄O₁.₀₃N₀.₄₄", "formula": "Pr24Zr16N18O41", "method": "Quenched from the melt with the learned potential PET-MAD, which also gave the vibrations, and relaxed with its cell in r²SCAN (our DFT code). The gap with vibrations is from one snapshot, so its difference from the gap at rest is noisy. A gap is at Γ. It passes over one filled level for every 20 anions, and up to as many empty ones that are spread over fewer than ten atoms. The optical permittivity is from r²SCAN in VASP.", "check_against_measurements": {"summary": "Barriers for holes were compared with 18 photoemission values from three groups, mostly of simple oxides on GaN. A change of insulator within one group's values was 0.63 eV off, against 1.03 eV for predicting no change, but among the metal oxides alone it was hardly better than predicting no change. Barriers for electrons failed the same check (1.6 eV off, no better than no change), and oxynitrides, the interface's own dipole and the other properties are unchecked.", "properties": {"barrier for holes": {"bar": "missed, with an error in a change of 0.63 eV, where 0.5 was allowed and predicting no change gives 1.03", "least_change_taken_as_resolved": "0.65 eV"}}, "failed": {"barrier for electrons": "an error in a change of 1.63 eV, against a bar of 0.50 and 1.60 for predicting no change"}}, "known_limit": "Against 12 measured cases on GaN and SiC, ten of this method's conduction edges were within about 0.8 eV, as often high as low. MgO's was about 3 eV too low, and that of an oxide of Al and Ti 1.5 eV too high. So a change in the barrier for electrons between insulators was no better than predicting none. Where our DFT code holds a lanthanide's 4f shell in the core, it uses pslibrary's PAW files with an added f projector. That projector was set by agreement with VASP, so a repeat in VASP isn't wholly independent.", "caveats": ["The learned potential treated Pr as La. DFT has Pr with its 4f shell in the core, so the edges leave out any 4f levels.", "By our own rule, a cell is partly crystallised if its cations' strongest Bragg peak is over half a perfect crystal's. Glassy ones have 0.15 to 0.4 of it, and some lie between.", "The hybrid's gaps of these glasses can miss those of real films by about 2 eV either way. Silica's is 9.9 eV against a measured 8.9 (Afanas'ev and Stesmans, 2000), and MgO's barriers on GaN are 2.3 eV for holes and 0.1 for electrons, against a measured 1.2 and 2.8 (Supardan and colleagues, 2019)."], "quench_ps": 13.8, "partly_crystallised": false, "density_g_cm3": 5.946, "optical_permittivity_zz": 5.061, "gap_ev": {"r2scan": 2.985, "hse06": 3.718, "dielectric_dependent_pbe0": 4.059, "dielectric_dependent_pbe0_with_vibrations": 3.879}, "cations": {"Pr": {"anions_around": 6.25, "median_bond_angstrom": 2.475}, "Zr": {"anions_around": 5.25, "median_bond_angstrom": 2.101}}, "largest_force_left_ev_angstrom": 0.042, "structure_from_learned_potential": {"lattice_angstrom": [[11.85, 0.0, 0.0], [0.0, 11.85, 0.0], [0.0, 0.0, 11.85]], "sites_fractional": [["O", 0.943, 0.5874, 0.1271], ["Pr", 0.8077, 0.0077, 0.4701], ["Pr", 0.7364, 0.4903, 0.7318], ["O", 0.062, 0.636, 0.4149], ["N", 0.3667, 0.6238, 0.6166], ["Zr", 0.2815, 0.5944, 0.7842], ["O", 0.6112, 0.5251, 0.0711], ["Pr", 0.6955, 0.3479, 0.4341], ["Zr", 0.1324, 0.1233, 0.0204], ["N", 0.1465, 0.5687, 0.9051], ["Pr", 0.1884, 0.5249, 0.5254], ["O", 0.7617, 0.2898, 0.6222], ["O", 0.6435, 0.1507, 0.4294], ["O", 0.806, 0.2775, 0.9871], ["N", 0.7484, 0.812, 0.0089], ["Pr", 0.3587, 0.354, 0.3158], ["O", 0.6586, 0.6422, 0.8379], ["O", 0.8836, 0.4476, 0.4873], ["Pr", 0.4028, 0.0993, 0.8441], ["O", 0.5402, 0.8742, 0.8456], ["O", 0.4474, 0.6735, 0.1909], ["Pr", 0.763, 0.6284, 0.4698], ["O", 0.3343, 0.8925, 0.2635], ["O", 0.1192, 0.7966, 0.1247], ["Zr", 0.6309, 0.9596, 0.9564], ["O", 0.1885, 0.556, 0.1482], ["O", 0.2554, 0.4315, 0.6991], ["N", 0.0903, 0.0915, 0.1896], ["Pr", 0.8571, 0.1819, 0.1457], ["Zr", 0.0693, 0.1956, 0.3368], ["Pr", 0.5192, 0.8223, 0.3136], ["Zr", 0.9364, 0.3321, 0.8917], ["N", 0.4381, 0.9262, 0.4956], ["O", 0.2686, 0.0343, 0.9794], ["O", 0.1657, 0.0905, 0.4366], ["O", 0.3286, 0.2824, 0.8669], ["O", 0.9738, 0.9008, 0.3612], ["Pr", 0.5046, 0.6829, 0.9459], ["O", 0.8825, 0.5015, 0.8969], ["O", 0.3309, 0.753, 0.8354], ["N", 0.4, 0.1387, 0.393], ["Zr", 0.6031, 0.5608, 0.2424], ["Pr", 0.4584, 0.3801, 0.7226], ["O", 0.6801, 0.2338, 0.191], ["Zr", 0.8924, 0.8984, 0.958], ["Pr", 0.2633, 0.6976, 0.2671], ["Pr", 0.5979, 0.3202, 0.0189], ["O", 0.8698, 0.6489, 0.6922], ["Pr", 0.949, 0.2936, 0.591], ["Zr", 0.0758, 0.6407, 0.0487], ["O", 0.3174, 0.5495, 0.3787], ["Pr", 0.0281, 0.8027, 0.5322], ["O", 0.1711, 0.932, 0.736], ["N", 0.4547, 0.1705, 0.6603], ["Zr", 0.1696, 0.319, 0.7927], ["Zr", 0.0048, 0.5853, 0.7829], ["O", 0.6672, 0.0091, 0.6234], ["N", 0.784, 0.9734, 0.8479], ["N", 0.0921, 0.2863, 0.957], ["N", 0.8859, 0.9613, 0.1295], ["Zr", 0.5266, 0.0759, 0.5341], ["Pr", 0.7133, 0.1592, 0.7671], ["O", 0.6265, 0.3538, 0.8248], ["Zr", 0.3008, 0.9844, 0.397], ["N", 0.4003, 0.5212, 0.8856], ["Pr", 0.554, 0.1037, 0.2481], ["O", 0.8014, 0.8117, 0.5325], ["Pr", 0.3342, 0.8202, 0.631], ["Pr", 0.1872, 0.8616, 0.9145], ["Zr", 0.7372, 0.8706, 0.1774], ["Pr", 0.2871, 0.4278, 0.0192], ["Pr", 0.96, 0.4862, 0.3016], ["Pr", 0.7211, 0.8273, 0.719], ["N", 0.621, 0.5012, 0.5722], ["N", 0.0394, 0.0138, 0.929], ["N", 0.1412, 0.1854, 0.6941], ["O", 0.9166, 0.1982, 0.7794], ["Pr", 0.2804, 0.2179, 0.5477], ["O", 0.1258, 0.6565, 0.6758], ["N", 0.588, 0.9422, 0.1274], ["Zr", 0.4704, 0.5465, 0.496], ["N", 0.0168, 0.4141, 0.7426], ["N", 0.5767, 0.1258, 0.9289], ["O", 0.3886, 0.3866, 0.5205], ["O", 0.5679, 0.658, 0.4039], ["Pr", 0.7785, 0.6173, 0.0216], ["O", 0.9876, 0.7493, 0.9218], ["O", 0.2145, 0.843, 0.4756], ["O", 0.9811, 0.3057, 0.2279], ["O", 0.9225, 0.1741, 0.4127], ["Zr", 0.0313, 0.9283, 0.2103], ["O", 0.5287, 0.4368, 0.3414], ["O", 0.1529, 0.332, 0.4106], ["Zr", 0.0398, 0.0537, 0.7463], ["O", 0.4126, 0.3236, 0.1298], ["O", 0.9538, 0.9851, 0.6217], ["N", 0.7546, 0.5047, 0.3012], ["O", 0.6952, 0.7163, 0.2278], ["O", 0.6835, 0.9482, 0.3299]]}, "structure_after_r2scan": {"lattice_angstrom": [[11.983, 0.338, -0.096], [0.338, 11.439, -0.16], [-0.096, -0.16, 11.727]], "sites_fractional": [["O", 0.917, 0.658, 0.159], ["Pr", 0.8049, 0.9962, 0.4679], ["Pr", 0.7409, 0.4819, 0.7158], ["O", 0.0756, 0.645, 0.4077], ["N", 0.3621, 0.6256, 0.6091], ["Zr", 0.2889, 0.5959, 0.7806], ["O", 0.6009, 0.5122, 0.0597], ["Pr", 0.718, 0.3421, 0.4149], ["Zr", 0.1414, 0.1166, 0.0295], ["N", 0.1669, 0.5881, 0.9111], ["Pr", 0.1942, 0.5268, 0.5221], ["O", 0.765, 0.2792, 0.605], ["O", 0.6414, 0.1273, 0.4089], ["O", 0.8094, 0.3086, 0.9987], ["N", 0.7609, 0.8084, 0.0083], ["Pr", 0.3542, 0.3496, 0.3178], ["O", 0.6619, 0.6323, 0.8442], ["O", 0.8851, 0.4508, 0.4829], ["Pr", 0.4109, 0.0839, 0.8466], ["O", 0.54, 0.8804, 0.8632], ["O", 0.3889, 0.6332, 0.1341], ["Pr", 0.7416, 0.6546, 0.455], ["O", 0.3248, 0.8866, 0.2498], ["O", 0.1124, 0.7937, 0.1211], ["Zr", 0.641, 0.9626, 0.9671], ["O", 0.1499, 0.5419, 0.1629], ["O", 0.2519, 0.4233, 0.6963], ["N", 0.0932, 0.0883, 0.1998], ["Pr", 0.8606, 0.1924, 0.1524], ["Zr", 0.0633, 0.2029, 0.3405], ["Pr", 0.5141, 0.83, 0.2861], ["Zr", 0.9457, 0.3387, 0.9041], ["N", 0.4366, 0.9215, 0.4837], ["O", 0.2736, 0.02, 0.9744], ["O", 0.163, 0.0967, 0.4469], ["O", 0.3385, 0.2799, 0.8726], ["O", 0.9728, 0.9038, 0.3691], ["Pr", 0.5022, 0.684, 0.9505], ["O", 0.9417, 0.522, 0.9553], ["O", 0.3376, 0.7612, 0.8261], ["N", 0.3927, 0.1417, 0.3839], ["Zr", 0.5935, 0.5447, 0.2324], ["Pr", 0.4599, 0.367, 0.7251], ["O", 0.6875, 0.2569, 0.2008], ["Zr", 0.8982, 0.9018, 0.9625], ["Pr", 0.2393, 0.6987, 0.2726], ["Pr", 0.6056, 0.3177, 0.0062], ["O", 0.8613, 0.644, 0.7297], ["Pr", 0.9527, 0.2831, 0.5965], ["Zr", 0.0522, 0.6311, 0.0534], ["O", 0.3204, 0.5475, 0.3731], ["Pr", 0.036, 0.8155, 0.5445], ["O", 0.145, 0.9093, 0.7213], ["N", 0.4491, 0.1574, 0.6585], ["Zr", 0.1801, 0.3206, 0.8109], ["Zr", 0.0115, 0.5941, 0.7908], ["O", 0.665, 0.0012, 0.616], ["N", 0.7848, 0.9726, 0.8512], ["N", 0.0975, 0.2818, 0.966], ["N", 0.8785, 0.969, 0.1385], ["Zr", 0.5233, 0.0685, 0.5224], ["Pr", 0.7183, 0.1497, 0.755], ["O", 0.6365, 0.3463, 0.8093], ["Zr", 0.2956, 0.9867, 0.3868], ["N", 0.4112, 0.5188, 0.8744], ["Pr", 0.5423, 0.1417, 0.2316], ["O", 0.8346, 0.8072, 0.5609], ["Pr", 0.3301, 0.8263, 0.6245], ["Pr", 0.1808, 0.8436, 0.9166], ["Zr", 0.75, 0.8517, 0.1816], ["Pr", 0.3143, 0.4707, 0.0395], ["Pr", 0.9625, 0.5101, 0.3038], ["Pr", 0.7277, 0.8088, 0.7363], ["N", 0.6299, 0.5226, 0.5626], ["N", 0.0397, 0.0149, 0.9369], ["N", 0.1466, 0.1838, 0.7082], ["O", 0.9109, 0.2028, 0.7883], ["Pr", 0.276, 0.222, 0.5571], ["O", 0.117, 0.6544, 0.6726], ["N", 0.6121, 0.9607, 0.1507], ["Zr", 0.4715, 0.5432, 0.4904], ["N", 0.0088, 0.4149, 0.7555], ["N", 0.58, 0.1263, 0.9282], ["O", 0.3957, 0.3849, 0.5229], ["O", 0.5449, 0.6557, 0.3768], ["Pr", 0.7692, 0.6038, 0.0268], ["O", 0.9954, 0.7558, 0.912], ["O", 0.2171, 0.8413, 0.4599], ["O", 0.9864, 0.3213, 0.2299], ["O", 0.9082, 0.1813, 0.3948], ["Zr", 0.0258, 0.9265, 0.2167], ["O", 0.5336, 0.4195, 0.3425], ["O", 0.1522, 0.3392, 0.4202], ["Zr", 0.0403, 0.0585, 0.7524], ["O", 0.4288, 0.3111, 0.1366], ["O", 0.9481, 0.0294, 0.6136], ["N", 0.75, 0.5212, 0.2886], ["O", 0.6316, 0.7106, 0.1654], ["O", 0.7117, 0.8424, 0.3541]]}, "run_times": ["r²SCAN and HSE06 on the channel's crystal in our DFT code (8 atoms): 8 s on 16 vCPUs (Intel Xeon).", "melt, quench and vibrations of the glass with PET-MAD, 6 runs (99 atoms): 1,447 to 1,537 s each on 4 vCPUs (AMD EPYC).", "r²SCAN relaxation of the glass in our DFT code, 6 runs (99 atoms): 322 to 1,583 s each on 16 vCPUs (Intel Xeon).", "levels of the glass in our DFT code, once with HSE06 and twice with dielectric-dependent PBE0, 6 runs (99 atoms): 261 to 982 s each on 16 vCPUs (AMD EPYC, Intel Xeon).", "melt and quench of the insulator on the channel with PET-MAD, 10 runs (270 atoms): 1,087 to 1,876 s each on 16 vCPUs (AMD EPYC).", "r²SCAN relaxation of the stack in our DFT code, 10 runs (366 atoms): 332 to 1,128 s each on 16 vCPUs (AMD EPYC, Intel Xeon)."]}